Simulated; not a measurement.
{"formula": "Fr4Rb3F8", "space_group": "C2/m", "property": "electric field gradients and quadrupole couplings", "method": {"name": "r²SCAN", "program": "dft", "known_error": "In our tests on 74 crystals, none a known magnet or with a U, 83 quadrupole couplings lay typically 10% from the measured ones, but small ones can be far off, and in four salts with nearly degenerate d orbitals Fe's Mössbauer splittings were mostly 1.6 to 3 times too large."}, "notes": ["The gradients are for atoms at rest. Vzz is the tensor's principal value of largest size. A coupling is the size of eQVzz/h, for the isotope's tabulated quadrupole moment Q (Stone, IAEA, INDC(NDS)-0833, 2021). A site's number counts its element's sites in the structure's order.", "We haven't compared a gradient at Fr1, Fr2 and Fr3 with measurement, so the known error doesn't cover it.", "The gradients are those of the magnetic state, whose order, uneven filling of the orbitals or slight distortion can give a site a gradient or an asymmetry that the structure's symmetry forbids. Where it makes a site's atoms differ, the largest is given. An NQR line leaves out the hyperfine field of that order, which would split it.", "The values leave out spin–orbit coupling.", "The remaining notes are on the crystal's structure and ground state.", "Nearly all the compounds of Fr from which the hull is built are copies of like elements' compounds, so a missing competing phase is likelier than usual.", "Without a U, r²SCAN can turn an insulating oxide or halide with moments into a metal.", "r²SCAN can give a metal moments that are too large, or that the real one lacks, and can choose the wrong order."], "caution": "Some of these results are doubtful; see the notes after them.", "values": {"sites": {"Fr1": {"Vzz_1e21_V_per_m2": 5.56, "asymmetry": 0.73}, "Fr2": {"Vzz_1e21_V_per_m2": 53.9, "asymmetry": 0.05}, "Fr3": {"Vzz_1e21_V_per_m2": -11.7, "asymmetry": 0.49}, "Rb1": {"Vzz_1e21_V_per_m2": -1.97, "asymmetry": 0.91, "Vzz_axis": "at 17° to its shortest bond (to F)", "isotope": "87Rb", "quadrupole_coupling_size_MHz": 6.36, "highest_NQR_line_MHz": 3.59}, "Rb2": {"Vzz_1e21_V_per_m2": -1.73, "asymmetry": 0.58, "Vzz_axis": "at 27° to its shortest bond (to F)", "isotope": "87Rb", "quadrupole_coupling_size_MHz": 5.6, "highest_NQR_line_MHz": 2.95}, "F1": {"Vzz_1e21_V_per_m2": 0.83, "asymmetry": 0.73}, "F2": {"Vzz_1e21_V_per_m2": 6.0, "asymmetry": 0.43}, "F3": {"Vzz_1e21_V_per_m2": 7.83, "asymmetry": 0.12}, "F4": {"Vzz_1e21_V_per_m2": 5.16, "asymmetry": 0.29}}}, "structure": {"cell": {"a": 11.992, "b": 12.025, "c": 8.383, "beta": 135.75}, "sites": [["Fr", "2a", 0, 0, 0], ["Fr", "2d", 0, 0.5, 0.5], ["Fr", "4e", 0.25, 0.25, 0], ["Rb", "2b", 0, 0.5, 0], ["Rb", "4f", 0.25, 0.25, 0.5], ["F", "4g", 0, 0.2559, 0], ["F", "4h", 0, 0.2567, 0.5], ["F", "4i", 0.2779, 0, 0.0306], ["F", "4i", 0.2759, 0, 0.5195]], "relaxed_in": "r²SCAN", "starting_structure": "a guess, made by putting other elements into another crystal's structure, with its cell estimated from like compounds, by learned potentials and a fit to DFT's volumes"}, "ground_state": {"method": "r²SCAN", "program": "dft", "energy_above_hull_meV_per_atom": 72, "magnetic_order": "ferromagnetic", "kind_of_order_is_decided_in_this_method": false}, "notes_on_the_results": {"notes": ["At Fr1, Fr2, Fr3, F1, F2, F3 and F4, a coarser mesh of k-points may change the gradient by up to a quarter, or by 0.04 × 10²¹ V/m² where it is small.", "Where the asymmetry is near 1, Vzz's sign and axis say little.", "The remaining notes are on the crystal's structure and ground state.", "The magnetic order is undecided, since the lowest states are too close to rank with confidence."]}, "run_times": {"this_property": ["r²SCAN single point with electric field gradients, 2 runs (15 atoms, spin-polarised): 2.0 min (6×6×6 k-mesh) and 4.0 min (480 k-points) on 16 vCPUs (Intel Xeon)."]}}